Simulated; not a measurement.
{"material": "Li(110) on AlN(11−20) (wurtzite structure)", "family": "metal films on covalent crystals", "design": {"metal": "Li(110)", "substrate": "AlN(11-20)"}, "interface": "Li(110) on AlN(11−20) (wurtzite structure)", "metal_structure": "bcc", "model": "A clean film on a clean face, at 0 K. It is strained to a common cell with at least six of its atoms to a layer, and never to a smaller one or a multiple of that, even where the two lattices match, so it usually meets the face at many different sites. The work of adhesion is the work to part them, or twice the metal's surface energy if that is less. The contact angle follows from it by the Young–Dupré equation.", "method": "r²SCAN+rVV10 with PAW at 450 eV, in the DFT code. The learned potential PET-MAD searched for the face's reconstruction and the film's placing, and DFT relaxed the lowest that it found, with the ceramic's lower half held and the film's outer layers rigid. There is no dipole correction. Each material's crystal and surface energy, and an insulator's band edges, were calculated once beforehand, and aren't among this design's timed runs.", "check_against_measurements": {"summary": "This method failed its check. The work of adhesion was compared with published wetting, mostly read at second hand. Nearly all is of liquid drops, whose works were divided by 0.78, the median ratio of the liquids' measured tensions to the calculated surface energies. On 27 pairs, changes were 0.65 J/m² off, where 0.45 was allowed and predicting none gives 0.61, and the values were 0.7 J/m² too high on average, perhaps because the measured faces were oxidised. Changes of metal on one crystal were 0.44 off, against 0.70, and changes of crystal 0.92, against 0.36. The angle was not scored, and the height and the barrier are unchecked. Only six of the listed crystals were compared, and no film of Sb, Bi or a compound.", "properties": {}}, "caution": "Some of these results are doubtful; see the notes after them.", "work_of_adhesion_J_per_m2": 1.1, "work_to_part_J_per_m2": 1.52, "work_to_part_before_sides_relax_J_per_m2": 2.04, "work_to_part_by_PET_MAD_J_per_m2": 1.24, "given_back_as_sides_relax_J_per_m2": {"film": 0.31, "ceramic": 0.21}, "contact_angle_degrees": 0, "metal_surface_energy_J_per_m2": 0.55, "ceramic_surface_energy_mean_of_both_faces_J_per_m2": 2.71, "first_layer_above_highest_ceramic_atom_angstrom": 1.6, "first_layer_to_nearest_ceramic_atom": {"Li–Al": {"least_angstrom": 2.52, "mean_angstrom": 2.7, "film_atoms": 6, "film_atoms_near_the_least": 6, "near_means_within_angstrom": 0.35}, "Li–N": {"least_angstrom": 1.93, "mean_angstrom": 2.03, "film_atoms": 6, "film_atoms_near_the_least": 6, "near_means_within_angstrom": 0.35}}, "in_the_top_angstrom_of_a_cell_of_the_bare_face": "2 N and 2 Al", "area_angstrom2": 53.5, "film_principal_strains": [0.0314, 0.0121], "angle_as_laid_between_film_shortest_in_plane_bond_and_face_shortest_repeat_degrees": 35.8, "k_mesh": [5, 3, 1], "electron_barrier_with_HSE06_edges_eV": 2.37, "ceramic_HSE06_gap_on_its_mesh_eV": 5.63, "barrier_range_over_the_middle_atoms_eV": 0.19, "barrier_definition": "The bulk's HSE06 conduction edge, lined up on the electrostatic potential at the slab's middle atoms, less the slab's r²SCAN+rVV10 Fermi level. The range is the span of those atoms' line-ups. That span is between single sites of a thin, relaxed slab, and isn't the mean's error. In 173 test designs the innermost atoms alone moved the mean by at most about 0.25 eV.", "bulk_HSE06_and_r2SCAN_edges_seconds_on_16_CPUs": 20, "structure_relaxed_by_PET_MAD": {"cell_angstrom": [[0.0, 4.973, 0.0], [-10.749, 0.0, 0.0], [0.0, 0.0, 27.707]], "elements": ["Al", "Al", "Al", "Al", "N", "N", "N", "N", "Al", "Al", "N", "N", "Al", "Al", "N", "N", "Al", "Al", "N", "N", "Al", "Al", "N", "N", "Al", "Al", "Al", "Al", "N", "N", "N", "N", "Al", "Al", "Al", "Al", "N", "N", "N", "N", "Al", "Al", "N", "N", "Al", "Al", "N", "N", "Li", "Li", "Li", "Li", "Li", "Li", "Li", "Li", "Li", "Li", "Li", "Li", "Li", "Li", "Li", "Li", "Li", "Li", "Li", "Li", "Li", "Li", "Li", "Li"], "positions_angstrom": [[-0.736, 4.888, 5.665], [-6.111, 4.888, 5.665], [-4.64, 2.401, 5.665], [-10.015, 2.401, 5.665], [-0.895, 3.124, 5.5], [-6.269, 3.124, 5.5], [-4.481, 0.638, 5.5], [-9.856, 0.638, 5.5], [-3.575, 0.017, 6.987], [-8.949, 0.017, 6.987], [-3.582, 3.092, 7.018], [-8.956, 3.092, 7.018], [-1.8, 2.504, 6.987], [-7.175, 2.504, 6.987], [-1.794, 0.606, 7.019], [-7.168, 0.606, 7.019], [-0.896, 0.004, 8.59], [-6.27, 0.004, 8.59], [-0.896, 3.078, 8.59], [-6.27, 3.078, 8.59], [-4.479, 2.49, 8.59], [-9.853, 2.49, 8.59], [-4.479, 0.592, 8.59], [-9.853, 0.592, 8.59], [-3.582, -0.002, 10.126], [-8.952, 0.002, 10.115], [-1.797, 2.488, 10.114], [-7.166, 2.484, 10.125], [-3.585, 3.075, 10.144], [-8.962, 3.077, 10.162], [-1.786, 0.591, 10.165], [-7.163, 0.588, 10.144], [-0.909, 0.009, 11.728], [-6.254, -0.003, 11.697], [-4.496, 2.484, 11.697], [-9.839, 2.494, 11.722], [-0.877, 3.083, 11.714], [-6.28, 3.078, 11.707], [-4.469, 0.592, 11.71], [-9.871, 0.595, 11.719], [-3.537, 4.915, 13.192], [-8.84, 4.898, 13.092], [-3.58, 3.09, 13.204], [-8.969, 3.075, 13.333], [-1.912, 2.418, 13.082], [-7.215, 2.424, 13.184], [-1.781, 0.598, 13.339], [-7.173, 0.601, 13.202], [-6.212, 0.43, 14.856], [-8.387, 3.57, 15.261], [-10.156, 2.004, 14.611], [-11.416, 4.495, 14.671], [-13.157, 1.144, 15.263], [-4.564, 2.925, 14.848], [-4.482, 0.798, 17.205], [-6.318, 3.266, 17.199], [-8.287, 0.969, 17.173], [-10.063, 3.594, 17.464], [-11.499, 1.124, 17.474], [-13.289, 3.492, 17.198], [-6.294, 1.088, 19.75], [-8.085, 3.575, 19.75], [-9.876, 1.088, 19.75], [-11.668, 3.575, 19.75], [-13.459, 1.088, 19.75], [-4.502, 3.575, 19.75], [-4.502, 1.088, 22.207], [-6.293, 3.575, 22.207], [-8.085, 1.088, 22.207], [-9.876, 3.575, 22.207], [-11.668, 1.088, 22.207], [-13.459, 3.575, 22.207]]}, "structure_relaxed_by_DFT": {"cell_angstrom": [[0.0, 4.973, 0.0], [-10.749, 0.0, 0.0], [0.0, 0.0, 27.707]], "elements": ["Al", "Al", "Al", "Al", "N", "N", "N", "N", "Al", "Al", "N", "N", "Al", "Al", "N", "N", "Al", "Al", "N", "N", "Al", "Al", "N", "N", "Al", "Al", "Al", "Al", "N", "N", "N", "N", "Al", "Al", "Al", "Al", "N", "N", "N", "N", "Al", "Al", "N", "N", "Al", "Al", "N", "N", "Li", "Li", "Li", "Li", "Li", "Li", "Li", "Li", "Li", "Li", "Li", "Li", "Li", "Li", "Li", "Li", "Li", "Li", "Li", "Li", "Li", "Li", "Li", "Li"], "positions_angstrom": [[-0.736, 4.888, 5.665], [-6.111, 4.888, 5.665], [-4.64, 2.401, 5.665], [-10.015, 2.401, 5.665], [-0.895, 3.124, 5.5], [-6.269, 3.124, 5.5], [-4.481, 0.638, 5.5], [-9.856, 0.638, 5.5], [-3.575, 0.017, 6.987], [-8.949, 0.017, 6.987], [-3.582, 3.092, 7.018], [-8.956, 3.092, 7.018], [-1.8, 2.504, 6.987], [-7.175, 2.504, 6.987], [-1.794, 0.606, 7.019], [-7.168, 0.606, 7.019], [-0.896, 0.004, 8.59], [-6.27, 0.004, 8.59], [-0.896, 3.078, 8.59], [-6.27, 3.078, 8.59], [-4.479, 2.49, 8.59], [-9.853, 2.49, 8.59], [-4.479, 0.592, 8.59], [-9.853, 0.592, 8.59], [-3.58, -0.005, 10.132], [-8.959, 0.003, 10.135], [-1.792, 2.489, 10.134], [-7.17, 2.481, 10.132], [-3.58, 3.072, 10.126], [-8.964, 3.077, 10.15], [-1.787, 0.59, 10.15], [-7.171, 0.586, 10.126], [-0.913, 0.013, 11.732], [-6.262, -0.013, 11.689], [-4.491, 2.473, 11.689], [-9.839, 2.499, 11.732], [-0.881, 3.086, 11.705], [-6.272, 3.07, 11.683], [-4.48, 0.584, 11.682], [-9.872, 0.599, 11.706], [-3.556, 4.911, 13.191], [-8.876, 4.941, 13.162], [-3.584, 3.078, 13.171], [-8.953, 3.08, 13.297], [-1.879, 2.454, 13.157], [-7.199, 2.426, 13.19], [-1.801, 0.594, 13.296], [-7.17, 0.593, 13.168], [-6.197, 0.467, 14.83], [-8.313, 3.609, 15.226], [-10.132, 2.041, 14.65], [-11.375, 4.529, 14.646], [-13.201, 1.128, 15.224], [-4.569, 2.956, 14.827], [-4.526, 0.879, 17.201], [-6.256, 3.361, 17.202], [-8.213, 1.121, 17.072], [-10.074, 3.865, 17.3], [-11.46, 1.382, 17.304], [-13.32, 3.616, 17.073], [-6.294, 1.09, 19.612], [-8.085, 3.576, 19.612], [-9.877, 1.09, 19.612], [-11.668, 3.576, 19.612], [-13.46, 1.09, 19.612], [-4.502, 3.576, 19.612], [-4.502, 1.09, 22.068], [-6.294, 3.576, 22.068], [-8.085, 1.09, 22.068], [-9.877, 3.576, 22.068], [-11.668, 1.09, 22.068], [-13.46, 3.576, 22.068]]}, "work_of_adhesion_is_capped": "The calculated work to part is larger than the metal's own work of cohesion, so the work of adhesion is the latter. The work to part is the interface's, and a margin of under about 0.1 J/m² doesn't settle which would break first.", "notes_on_the_results": {"warnings": ["The first layer's atoms have moved sideways against one another by 0.7 Å in rms, so that layer has turned or rearranged under the rest of the film, and the results are for that structure. In PET-MAD this placing takes 1.24 J/m² to part, against a median of 1.20 for all 16."]}, "run_times": ["search of a film's placings with PET-MAD (72 atoms): 39 s on 16 vCPUs (Intel Xeon).", "r²SCAN+rVV10 relaxation of a slab, 5 runs (24 to 72 atoms): 20 to 154 s each on 16 vCPUs (AMD EPYC, Intel Xeon).", "r²SCAN+rVV10 levels of a slab (72 atoms): 26 s on 16 vCPUs (Intel Xeon)."]}